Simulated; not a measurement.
{"formula": "CaMg2N2", "space_group": "P-3m1", "property": "point defect", "of": {"defect": "Ca on Mg's site"}, "method": {"name": "HSE06 supercell at one k-point, with the atoms held where r²SCAN left them after a search in PBEsol, and corrected for its size", "program": "VASP 6.6.1, with our DFT code for the band gap and the permittivities, and pydefect 0.10.1 for the correction", "known_error": "This sort of defect wasn't checked systematically, but donors' levels deeper than 0.1 eV were 0.3 eV from measured ones on average, and anion vacancies' 0.5 eV; it binds localised holes less deeply than our study in r²SCAN, by up to 2 eV in the widest gaps."}, "notes": ["Charges from +2 to −2 were calculated, in a supercell of 90 atoms whose images lie 10.6 Å apart. There, at one mean-value k-point, away from Γ, VASP relaxed 17 defect structures with PBEsol, and then, with r²SCAN, the best at each charge that the defect held. A relaxation stops, often at its first step in the second functional, once it is predicted to gain under 4 meV more in the first or 8 meV in the second, and that gain is counted. One that runs out of steps may have up to 50 meV left. The size correction (after Kumagai and Oba) uses a static permittivity of 13 to 21 by axis.", "An electron that might trap itself beside it wasn't sought. Only the nearest neighbours are listed, so longer bonds may be left out.", "The remaining notes are on the crystal's structure and ground state.", "The gap in r²SCAN is typically 20 to 30% too narrow, by our tests."], "caution": "Some of these results are doubtful; see the notes after them.", "structure": {"cell": {"a": 3.53, "c": 6.056}, "sites": [["Ca", "1a", 0, 0, 0], ["Mg", "2d", "1/3", "2/3", 0.3598], ["N", "2d", "1/3", "2/3", 0.7331]], "relaxed_in": "r²SCAN", "starting_structure": "a calculated one from the Materials Project"}, "values": {"host_band_gap_eV": 3.25, "stable_charges": [0], "transition_levels": []}, "ground_state": {"method": "r²SCAN", "program": "our DFT code", "energy_above_hull_meV_per_atom": 0, "magnetic_order": "none"}, "notes_on_the_results": {"notes": ["VASP then ran HSE06 on two of the defect's structures and on the perfect cell, with the atoms held. Those are the states that were stable in r²SCAN or might become so, and the hybrid hasn't tested any other charge. The valence-band top is the perfect cell's highest level, moved by r²SCAN's step from its k-point to the true top, and the gap of 3.3 eV is HSE06's by our DFT code.", "The defect is neutral at every Fermi level, with no level found in the gap. No positive state was found to be stable in the gap (though the crossing (+1/0) lies only 0.04 eV inside the valence band). No negative state was found to be stable in the gap.", "Counting from the valence-band top, the study from r²SCAN's energies, in the same gap, has (+1/0) at 0.22 eV. That study's energy at a charge of +1 isn't plain r²SCAN's, whose self-interaction tends to spread a carrier. The trapped hole's energy is taken from its orbital, as calculated in the same structure without that carrier.", "At a charge of 0, it has 4 N at 2.27 to 2.41 Å and 3 Mg at 2.74 Å, where Mg had 4 N at 2.11 to 2.26 Å and 3 Mg at 2.65 Å.", "HSE06 often makes so wide a gap too narrow, by a few tenths of an eV or, in the widest, by over 2 eV, so levels may lie further from one edge or both than is given, and one just inside the true gap may be missed."]}, "run_times": {"this_property": ["Our DFT code, r²SCAN single point (5 atoms, 196 k-points): 4 s on 4 vCPUs (AMD EPYC).", "Our DFT code, HSE06 single point with band energies (5 atoms, 196 k-points, bands at 2 k-points): 14 s on 16 vCPUs (AMD EPYC).", "Our DFT code, r²SCAN single point with band energies (5 atoms, 320 k-points, bands at 4 k-points): 5 s on 4 vCPUs (AMD EPYC).", "Our DFT code, r²SCAN DFPT Γ-point phonons, permittivity and Born charges with their ground state (5 atoms, 288 k-points, further k-points of its own for the field's response): 13 s on 16 vCPUs (AMD EPYC).", "pydefect, finite-size charge corrections, 18 runs: 2 to 7 s each on 4 vCPUs (AMD EPYC), summing to 50 s.", "Its runs, timed or not, include those on the perfect crystal, and the semilocal search for the defect's structures."]}}